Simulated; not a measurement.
{"series": "Exchange of Br in RuBr3 with a co-reactant, in the gas", "what_changes": "the co-reactant", "about": "These values are gathered from the members' own records, and the series may have further members that aren't given here. A pair of members is compared in the methods that have both. The methods disagree on it if two put it in opposite orders, each by more than any stated margin, and it's otherwise too close to tell if one is within that margin. Signs are counted likewise. A percentage is null where the mean size is within the margin. Agreement between methods doesn't show that they're right.", "quantities": [{"quantity": "the reaction's enthalpy at 298 K, in kJ/mol", "methods_and_checks": ["Single points, in Gaussian bases, on PBE0-D3(BJ) structures, with shared vibrational and spin–orbit terms. CCSD(T) is in a triple-zeta basis, with MP2's correction to quadruple zeta. A member may never have been made. The check that follows covers only the members that are marked as within it. On 30 measured exchange enthalpies (nearly all the mean, per ligand, of replacing all of a centre's halides, methyls or hydrides with HF or water), ωB97M-V is off by a mean of 5 kJ/mol (11%), and passes the marks that were set beforehand."], "members": [{"member": "H2, which leaves H on the centre and gives H–Br", "note": "The DFT code warned of RuBr3 in CCSD(T) (reference not lowest), so that method's value is less sure.", "ωB97M-V": 24.3, "PBE0-D3(BJ)": 34.2, "r²SCAN-D4": 53.9, "ωB97M(2)": 40.7, "CCSD(T)": 30.4}, {"member": "SiH4, which leaves H on the centre and gives SiH3–Br", "note": "The DFT code warned of RuBr3 in CCSD(T) (reference not lowest), so that method's value is less sure.", "ωB97M-V": -46.6, "PBE0-D3(BJ)": -37.0, "r²SCAN-D4": -20.9, "ωB97M(2)": -30.6, "CCSD(T)": -40.4}, {"member": "NH3, which leaves NH2 on the centre and gives H–Br", "note": "In ωB97M-V the quartet of RuBr2(NH2) is only 18 kJ/mol higher, which is too little to be sure of its spin. The DFT code warned of RuBr3 in CCSD(T) (reference not lowest), so that method's value is less sure.", "ωB97M-V": 46.6, "PBE0-D3(BJ)": 60.0, "r²SCAN-D4": 70.3, "ωB97M(2)": 47.6, "CCSD(T)": 53.6}], "agreement": {"margin": 4.0, "all methods": {"on_each_member's_sign": {"agree": 3, "disagree": 0}, "on_each_pair's_order": {"agree": 3, "disagree": 0}}, "PBE0-D3(BJ) against ωB97M-V": {"on_each_member's_sign": {"agree": 3, "disagree": 0}, "on_each_pair's_order": {"agree": 3, "disagree": 0}, "mean_difference": 11.0, "mean_absolute_difference_as_percent_of_the_mean_size": 28.0, "mean_absolute_difference_in_changes_between_members_as_percent_of_their_mean_size": 4.1}, "r²SCAN-D4 against ωB97M-V": {"on_each_member's_sign": {"agree": 3, "disagree": 0}, "on_each_pair's_order": {"agree": 3, "disagree": 0}, "mean_difference": 26.3, "mean_absolute_difference_as_percent_of_the_mean_size": 67.2, "mean_absolute_difference_in_changes_between_members_as_percent_of_their_mean_size": 6.3}, "ωB97M(2) against ωB97M-V": {"on_each_member's_sign": {"agree": 3, "disagree": 0}, "on_each_pair's_order": {"agree": 3, "disagree": 0}, "mean_difference": 11.1, "mean_absolute_difference_as_percent_of_the_mean_size": 28.4, "mean_absolute_difference_in_changes_between_members_as_percent_of_their_mean_size": 16.5}, "CCSD(T) against ωB97M-V": {"on_each_member's_sign": {"agree": 3, "disagree": 0}, "on_each_pair's_order": {"agree": 3, "disagree": 0}, "mean_difference": 6.43, "mean_absolute_difference_as_percent_of_the_mean_size": 16.4, "mean_absolute_difference_in_changes_between_members_as_percent_of_their_mean_size": 1.0}}}, {"quantity": "the saddle point's enthalpy over the separate reactants at 298 K, in kJ/mol", "methods_and_checks": ["Single points, in Gaussian bases, on PBE0-D3(BJ) structures, with shared vibrational and spin–orbit terms. CCSD(T) is in a triple-zeta basis, with MP2's correction to quadruple zeta. A member may never have been made. The check that follows covers only the members that are marked as within it. A check on 9 measured activation energies (of β-hydride elimination from alkyls of B, Al and Ga, and of the decay of SiH4, Si2H6 and GeH4) missed its marks, as only 5 gave a saddle in PBE0. With ωB97M-V added for such saddles, 9 of the same cases give one, and ωB97M-V is off by a mean of 10 kJ/mol (6.3%), and most on Si2H6, whose saddle lies under its products. Its changes between like molecules are 83% off, and too few are clear for a verdict. Any complex of the two reactants isn't calculated here. Where a Lewis acid meets a base such as NH3 or H2O, the barrier from their complex can be higher by 100 kJ/mol or more."], "members": [{"member": "SiH4, which leaves H on the centre and gives SiH3–Br", "note": "Oxidative addition followed by reductive elimination, a common path on a centre with d electrons to spare, wasn't searched. The DFT code warned of RuBr3 in CCSD(T) (reference not lowest), so that method's value is less sure.", "ωB97M-V": 3.6, "PBE0-D3(BJ)": -11.4, "r²SCAN-D4": -9.7, "ωB97M(2)": 4.0, "CCSD(T)": 0.1}, {"member": "NH3, which leaves NH2 on the centre and gives H–Br", "note": "The saddle is a quartet, and leads to products of that spin or to their complex. Reaching the doublet product needs a change of spin, and a saddle in that spin may lie lower. In ωB97M-V the quartet of RuBr2(NH2) is only 18 kJ/mol higher, which is too little to be sure of its spin. The DFT code warned of RuBr3 in CCSD(T) (reference not lowest), so that method's value is less sure.", "ωB97M-V": 49.6, "PBE0-D3(BJ)": 53.4, "r²SCAN-D4": 59.9, "ωB97M(2)": 56.3, "CCSD(T)": 54.0}], "agreement": {"margin": 4.0, "all methods": {"on_each_member's_sign": {"agree": 1, "disagree": 0, "too_close_to_tell": 1}, "on_each_pair's_order": {"agree": 1, "disagree": 0}}, "PBE0-D3(BJ) against ωB97M-V": {"on_each_member's_sign": {"agree": 1, "disagree": 0, "too_close_to_tell": 1}, "on_each_pair's_order": {"agree": 1, "disagree": 0}, "mean_difference": -5.6, "mean_absolute_difference_as_percent_of_the_mean_size": 35.3, "mean_absolute_difference_in_changes_between_members_as_percent_of_their_mean_size": 40.9}, "r²SCAN-D4 against ωB97M-V": {"on_each_member's_sign": {"agree": 1, "disagree": 0, "too_close_to_tell": 1}, "on_each_pair's_order": {"agree": 1, "disagree": 0}, "mean_difference": -1.5, "mean_absolute_difference_as_percent_of_the_mean_size": 44.4, "mean_absolute_difference_in_changes_between_members_as_percent_of_their_mean_size": 51.3}, "ωB97M(2) against ωB97M-V": {"on_each_member's_sign": {"agree": 1, "disagree": 0, "too_close_to_tell": 1}, "on_each_pair's_order": {"agree": 1, "disagree": 0}, "mean_difference": 3.55, "mean_absolute_difference_as_percent_of_the_mean_size": 13.3, "mean_absolute_difference_in_changes_between_members_as_percent_of_their_mean_size": 13.7}, "CCSD(T) against ωB97M-V": {"on_each_member's_sign": {"agree": 1, "disagree": 0, "too_close_to_tell": 1}, "on_each_pair's_order": {"agree": 1, "disagree": 0}, "mean_difference": 0.45, "mean_absolute_difference_as_percent_of_the_mean_size": 14.8, "mean_absolute_difference_in_changes_between_members_as_percent_of_their_mean_size": 17.2}}}]}